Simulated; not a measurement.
{"material": "SrSnO₃/PbHfO₃ on Sr₀.₅Pb₀.₅Hf₀.₅Sn₀.₅O₃(001)", "family": "junctions of perovskite oxides", "design": {"substrate": "Sr0.5Pb0.5Hf0.5Sn0.5O3", "face": "001", "first": "SrSnO3", "second": "PbHfO3"}, "junction": "SrSnO₃/PbHfO₃ on Sr₀.₅Pb₀.₅Hf₀.₅Sn₀.₅O₃(001)", "structure": "perovskite", "substrate": "Sr₀.₅Pb₀.₅Hf₀.₅Sn₀.₅O₃", "face": "(001)", "method": {"program": "dft", "version": "0.2.0 for most permittivities and relaxations of superlattices", "settings": "PAW at 520 eV. Each layer is relaxed in r²SCAN as a strained bulk crystal. Its band edges are those of a dielectric-dependent hybrid, which is PBE0 with its share of exact exchange set once to the inverse of the layer's electronic permittivity in r²SCAN. r²SCAN adds the shifts from a finer k-mesh and from spin–orbit coupling. The potentials at the atoms of an r²SCAN superlattice line up the two layers, whose middles are held while the interfaces relax, and the barriers are the mean of its two interfaces'."}, "check_against_measurements": {"summary": "The barrier for holes was compared with five measured junctions (Schafranek et al., 2011; Treske et al., 2015; Baniecki et al., 2017; Kim et al., 2019; Hoffmann et al., 2026), which are too few for a verdict. Two of the five are photoemission values that their authors think 0.3 and 0.4 eV too small, and two more junctions were left out since laboratories disagree. Its mean error was 0.58 eV in a value, more than the measured values' mean size of 0.34 eV, and 0.43 eV in a change between two junctions, which beats predicting no change (0.73 eV) only through one of the five. Two barriers calculated as 1.1 eV were measured as 0.16 and 0.30 eV, and one calculated as −0.54 eV as 0.15 eV. HSE06, which hadn't been chosen beforehand, did better on the same five, with 0.37 eV in a value and 0.16 eV in a change. The barrier for electrons did worse than predicting no change, with a mean error of 1.2 eV on six junctions, whose values were derived from valence offsets and gaps, or from tunnelling fits that their authors call underestimates (Kim et al., 2017 and 2019; Cho et al., 2021). Alloys and the gaps are unchecked.", "properties": {"barrier for holes": {"bar": "missed, with too few cases, an error in a change of 0.43 eV, against a bar of 0.35 and 0.73 for predicting no change, and an error in a value of 0.58 eV, against a bar of 0.17", "least_change_taken_as_resolved": "0.75 eV"}}, "failed": {"barrier for electrons": "an error in a change of 0.83 eV, against a bar of 0.13 and 0.27 for predicting no change"}}, "warnings": "An alloy is one small ordered cell, the interfaces are undoped, and the atoms don't vibrate. Whether a layer could be grown, or would relax its strain, separate or take another structure, is untested. Each bulk layer keeps a centre of inversion, so a ferroelectric is calculated unpolarised. The superlattice's free planes can polarise. In five junctions with a titanate, barring their moves in the plane changed the r²SCAN line-up by up to 0.05 eV. Relaxed in the DFT code's r²SCAN, eleven alloys' lattice constants lay from 0.1% below to 0.8% above the interpolated ones, so an alloy's strains can be out by that much. Two B cations in equal amounts are in rock-salt order, whose gap may be far from a random alloy's. The layers share an AO plane at one interface and a BO₂ plane at the other, and the barriers are the mean of the two. Those planes leave no charge even where the cations' valences differ, so any electron gas is left out.", "definitions": "The barrier for electrons is the second layer's conduction edge less the first's, and that for holes is the first's valence edge less the second's. Of the four methods, the last is the result, and the only one that the check against measurements speaks of. The substrate only sets the lattice in the plane. Strain is positive under tension, against a lattice that in an alloy is interpolated linearly between calculated ones.", "barriers_from_the_first_layer_into_the_second_eV": {"r²SCAN": {"electrons": 1.338, "holes": -0.636}, "HSE06": {"electrons": 1.383, "holes": -1.012}, "dielectric-dependent hybrid": {"electrons": 1.196, "holes": -1.39}, "that hybrid with spin–orbit coupling": {"electrons": 0.805, "holes": -1.382}}, "calculated_alignment": "staggered (type II)", "layers": [{"material": "SrSnO₃", "is_an_ordered_model_of_an_alloy": false, "strains_along_the_cell_vectors_in_the_plane_percent": [0.8, 0.8], "principal_strains_in_the_plane_percent": [0.8, 0.8], "strain_along_the_growth_percent": -0.67, "mean_bonds_A": {"Sn–O": 2.067}, "mean_B_O_B_angles_degrees": {"in the plane": 159.0, "across the plane": 156.9}, "electronic_permittivity_r2scan": 4.01, "share_of_exact_exchange": 0.249, "orbitals_of_the_edges_r2scan": {"valence": {"O 2p": 0.992, "Sr 4p": 0.006}, "conduction": {"O 2s": 0.232, "O 2p": 0.216, "Sn 5s": 0.453, "Sr 4s": 0.007, "Sr 5s": 0.091}}, "gap_eV": {"r²SCAN": 2.523, "HSE06": 3.425, "dielectric-dependent hybrid": 4.138, "that hybrid with spin–orbit coupling": 4.143}, "structure_before_relaxing_A": {"symbols": ["O", "O", "O", "O", "O", "O", "O", "O", "O", "O", "O", "O", "Sn", "Sn", "Sn", "Sn", "Sr", "Sr", "Sr", "Sr"], "cell": [[5.769, 0.0, 0.0], [0.0, 5.769, 0.0], [0.0, 0.0, 8.055215]], "positions": [[1.298025, 1.586475, -0.201369], [4.182525, 1.298025, 0.201369], [1.586475, 4.470975, -0.201369], [4.470975, 4.182525, 0.201369], [0.288466, 0.0, 2.013804], [2.596034, 2.8845, 2.013804], [1.298025, 1.586475, 4.228976], [4.182525, 1.298025, 3.826238], [1.586475, 4.470975, 4.228976], [4.470975, 4.182525, 3.826238], [-0.288466, 0.0, 6.041411], [3.172966, 2.8845, 6.041411], [0.0, 0.0, 0.0], [2.8845, 2.8845, 0.0], [0.0, 0.0, 4.027607], [2.8845, 2.8845, 4.027607], [2.8845, 0.0, 2.013804], [0.0, 2.8845, 2.013804], [2.8845, 0.0, 6.041411], [0.0, 2.8845, 6.041411]]}, "structure_after_relaxing_A": {"symbols": ["O", "O", "O", "O", "O", "O", "O", "O", "O", "O", "O", "O", "Sn", "Sn", "Sn", "Sn", "Sr", "Sr", "Sr", "Sr"], "cell": [[5.769, 0.0, 0.0], [0.0, 5.769, 0.0], [0.0, 0.0, 8.039462]], "positions": [[1.272354, 1.610125, 7.747007], [4.156854, 1.274375, 0.292455], [1.612146, 4.494625, 7.747007], [4.496646, 4.158875, 0.292455], [0.402859, 0.082588, 2.009866], [2.481641, 2.967088, 2.009866], [1.272354, 1.610125, 4.312186], [4.156854, 1.274375, 3.727276], [1.612146, 4.494625, 4.312186], [4.496646, 4.158875, 3.727276], [5.366141, -0.082588, 6.029597], [3.287359, 2.801912, 6.029597], [0.0, -0.0, -0.0], [2.8845, 2.8845, -0.0], [0.0, -0.0, 4.019731], [2.8845, 2.8845, 4.019731], [2.916227, -0.149771, 2.009866], [-0.031727, 2.734729, 2.009866], [2.852773, 0.149771, 6.029597], [0.031727, 3.034271, 6.029597]]}}, {"material": "PbHfO₃", "is_an_ordered_model_of_an_alloy": false, "strains_along_the_cell_vectors_in_the_plane_percent": [-0.77, -0.77], "principal_strains_in_the_plane_percent": [-0.77, -0.77], "strain_along_the_growth_percent": 0.63, "mean_bonds_A": {"Hf–O": 2.084}, "mean_B_O_B_angles_degrees": {"in the plane": 158.1, "across the plane": 160.6}, "electronic_permittivity_r2scan": 5.78, "share_of_exact_exchange": 0.173, "orbitals_of_the_edges_r2scan": {"valence": {"O 2p": 0.76, "Pb 6s": 0.231}, "conduction": {"O 2s": 0.153, "O 2p": 0.087, "Hf 5s": 0.009, "Hf 6s": 0.008, "Hf 5d": 0.049, "Pb 6p": 0.692}}, "gap_eV": {"r²SCAN": 3.225, "HSE06": 3.796, "dielectric-dependent hybrid": 3.944, "that hybrid with spin–orbit coupling": 3.565}, "structure_before_relaxing_A": {"symbols": ["O", "O", "O", "O", "O", "O", "O", "O", "O", "O", "O", "O", "Hf", "Hf", "Hf", "Hf", "Pb", "Pb", "Pb", "Pb"], "cell": [[5.769, 0.0, 0.0], [0.0, 5.769, 0.0], [0.0, 0.0, 8.260421]], "positions": [[1.298025, 1.586475, -0.206516], [4.182525, 1.298025, 0.206516], [1.586475, 4.470975, -0.206516], [4.470975, 4.182525, 0.206516], [0.288442, 0.0, 2.065105], [2.596058, 2.8845, 2.065105], [1.298025, 1.586475, 4.336727], [4.182525, 1.298025, 3.923694], [1.586475, 4.470975, 4.336727], [4.470975, 4.182525, 3.923694], [-0.288442, 0.0, 6.195316], [3.172942, 2.8845, 6.195316], [0.0, 0.0, 0.0], [2.8845, 2.8845, 0.0], [0.0, 0.0, 4.13021], [2.8845, 2.8845, 4.13021], [2.8845, 0.0, 2.065105], [0.0, 2.8845, 2.065105], [2.8845, 0.0, 6.195316], [0.0, 2.8845, 6.195316]]}, "structure_after_relaxing_A": {"symbols": ["O", "O", "O", "O", "O", "O", "O", "O", "O", "O", "O", "O", "Hf", "Hf", "Hf", "Hf", "Pb", "Pb", "Pb", "Pb"], "cell": [[5.769, 0.0, 0.0], [0.0, 5.769, 0.0], [0.0, 0.0, 8.273936]], "positions": [[1.230315, 1.652811, 8.016955], [4.114815, 1.231689, 0.256981], [1.654185, 4.537311, 8.016955], [4.538685, 4.116189, 0.256981], [0.351385, 0.040505, 2.068484], [2.533115, 2.925005, 2.068484], [1.230315, 1.652811, 4.393949], [4.114815, 1.231689, 3.879987], [1.654185, 4.537311, 4.393949], [4.538685, 4.116189, 3.879987], [5.417615, -0.040505, 6.205452], [3.235885, 2.843995, 6.205452], [0.0, 0.0, -0.0], [2.8845, 2.8845, -0.0], [0.0, 0.0, 4.136968], [2.8845, 2.8845, 4.136968], [2.897288, -0.076475, 2.068484], [-0.012788, 2.808025, 2.068484], [2.871712, 0.076475, 6.205452], [0.012788, 2.960975, 6.205452]]}}], "superlattice": {"thicknesses_A": {"PbHfO₃": 22.8, "SrSnO₃": 26.1}, "atoms_held": [1, 3, 6, 8, 11, 14, 17, 20, 23, 26, 29, 31, 34, 36, 39, 42, 45, 48, 51, 53, 56, 59, 63, 66, 70, 73, 76, 79, 82, 85, 89, 92, 95, 98, 102, 105, 108, 111, 115, 118], "structure_before_relaxing_A": {"symbols": ["O", "O", "O", "O", "O", "O", "O", "O", "O", "O", "O", "O", "O", "O", "O", "O", "O", "O", "O", "O", "O", "O", "O", "O", "O", "O", "O", "O", "O", "O", "O", "O", "O", "Hf", "Hf", "Hf", "Hf", "Hf", "Hf", "Hf", "Hf", "Hf", "Hf", "Hf", "Pb", "Pb", "Pb", "Pb", "Pb", "Pb", "Pb", "Pb", "Pb", "Pb", "Pb", "O", "O", "O", "O", "O", "O", "O", "O", "O", "O", "O", "O", "O", "O", "O", "O", "O", "O", "O", "O", "O", "O", "O", "O", "O", "O", "O", "O", "O", "O", "O", "O", "O", "O", "O", "O", "O", "O", "O", "Sn", "Sn", "Sn", "Sn", "Sn", "Sn", "Sn", "Sn", "Sn", "Sn", "Sn", "Sn", "Sn", "Sr", "Sr", "Sr", "Sr", "Sr", "Sr", "Sr", "Sr", "Sr", "Sr", "Sr", "Sr", "Sr"], "cell": [[5.769, 0.0, 0.0], [0.0, 5.769, 0.0], [0.0, 0.0, 48.881576]], "positions": [[1.230315, 1.652811, 48.624594], [1.230315, 1.652811, 8.016955], [1.230315, 1.652811, 16.290891], [4.114815, 1.231689, 8.530917], [4.114815, 1.231689, 16.804853], [1.654185, 4.537311, 48.624594], [1.654185, 4.537311, 8.016955], [1.654185, 4.537311, 16.290891], [4.538685, 4.116189, 8.530917], [4.538685, 4.116189, 16.804853], [0.351385, 0.040505, 2.068484], [0.351385, 0.040505, 10.34242], [0.351385, 0.040505, 18.616356], [2.533115, 2.925005, 2.068484], [2.533115, 2.925005, 10.34242], [2.533115, 2.925005, 18.616356], [1.230315, 1.652811, 4.393949], [1.230315, 1.652811, 12.667885], [1.230315, 1.652811, 20.941821], [4.114815, 1.231689, 3.879987], [4.114815, 1.231689, 12.153923], [4.114815, 1.231689, 20.427859], [1.654185, 4.537311, 4.393949], [1.654185, 4.537311, 12.667885], [1.654185, 4.537311, 20.941821], [4.538685, 4.116189, 3.879987], [4.538685, 4.116189, 12.153923], [4.538685, 4.116189, 20.427859], [5.417615, 5.728495, 6.205452], [5.417615, 5.728495, 14.479388], [3.235885, 2.843995, 6.205452], [3.235885, 2.843995, 14.479388], [3.235885, 2.843995, 22.753324], [0.0, 0.0, 0.0], [0.0, 0.0, 8.273936], [0.0, 0.0, 16.547872], [2.8845, 2.8845, 8.273936], [2.8845, 2.8845, 16.547872], [0.0, 0.0, 4.136968], [0.0, 0.0, 12.410904], [0.0, 0.0, 20.68484], [2.8845, 2.8845, 4.136968], [2.8845, 2.8845, 12.410904], [2.8845, 2.8845, 20.68484], [2.897288, 5.692525, 2.068484], [2.897288, 5.692525, 10.34242], [2.897288, 5.692525, 18.616356], [5.756212, 2.808025, 2.068484], [5.756212, 2.808025, 10.34242], [5.756212, 2.808025, 18.616356], [2.871712, 0.076475, 6.205452], [2.871712, 0.076475, 14.479388], [0.012788, 2.960975, 6.205452], [0.012788, 2.960975, 14.479388], [0.012788, 2.960975, 22.753324], [1.272354, 1.610125, 24.470734], [1.272354, 1.610125, 32.510196], [1.272354, 1.610125, 40.549658], [4.156854, 1.274375, 25.055644], [4.156854, 1.274375, 33.095106], [4.156854, 1.274375, 41.134568], [4.156854, 1.274375, 0.292455], [1.612146, 4.494625, 24.470734], [1.612146, 4.494625, 32.510196], [1.612146, 4.494625, 40.549658], [4.496646, 4.158875, 25.055644], [4.496646, 4.158875, 33.095106], [4.496646, 4.158875, 41.134568], [4.496646, 4.158875, 0.292455], [0.402859, 0.082588, 26.773055], [0.402859, 0.082588, 34.812517], [0.402859, 0.082588, 42.851979], [2.481641, 2.967088, 26.773055], [2.481641, 2.967088, 34.812517], [2.481641, 2.967088, 42.851979], [1.272354, 1.610125, 29.075375], [1.272354, 1.610125, 37.114837], [1.272354, 1.610125, 45.154299], [4.156854, 1.274375, 28.490465], [4.156854, 1.274375, 36.529927], [4.156854, 1.274375, 44.569389], [1.612146, 4.494625, 29.075375], [1.612146, 4.494625, 37.114837], [1.612146, 4.494625, 45.154299], [4.496646, 4.158875, 28.490465], [4.496646, 4.158875, 36.529927], [4.496646, 4.158875, 44.569389], [5.366141, 5.686412, 22.753324], [5.366141, 5.686412, 30.792786], [5.366141, 5.686412, 38.832248], [5.366141, 5.686412, 46.87171], [3.287359, 2.801912, 30.792786], [3.287359, 2.801912, 38.832248], [3.287359, 2.801912, 46.87171], [0.0, 0.0, 24.763189], [0.0, 0.0, 32.802651], [0.0, 0.0, 40.842113], [2.8845, 2.8845, 24.763189], [2.8845, 2.8845, 32.802651], [2.8845, 2.8845, 40.842113], [2.8845, 2.8845, -0.0], [0.0, 0.0, 28.78292], [0.0, 0.0, 36.822382], [0.0, 0.0, 44.861844], [2.8845, 2.8845, 28.78292], [2.8845, 2.8845, 36.822382], [2.8845, 2.8845, 44.861844], [2.916227, 5.619229, 26.773055], [2.916227, 5.619229, 34.812517], [2.916227, 5.619229, 42.851979], [5.737273, 2.734729, 26.773055], [5.737273, 2.734729, 34.812517], [5.737273, 2.734729, 42.851979], [2.852773, 0.149771, 22.753324], [2.852773, 0.149771, 30.792786], [2.852773, 0.149771, 38.832248], [2.852773, 0.149771, 46.87171], [0.031727, 3.034271, 30.792786], [0.031727, 3.034271, 38.832248], [0.031727, 3.034271, 46.87171]]}, "structure_after_relaxing_A": {"symbols": ["O", "O", "O", "O", "O", "O", "O", "O", "O", "O", "O", "O", "O", "O", "O", "O", "O", "O", "O", "O", "O", "O", "O", "O", "O", "O", "O", "O", "O", "O", "O", "O", "O", "Hf", "Hf", "Hf", "Hf", "Hf", "Hf", "Hf", "Hf", "Hf", "Hf", "Hf", "Pb", "Pb", "Pb", "Pb", "Pb", "Pb", "Pb", "Pb", "Pb", "Pb", "Pb", "O", "O", "O", "O", "O", "O", "O", "O", "O", "O", "O", "O", "O", "O", "O", "O", "O", "O", "O", "O", "O", "O", "O", "O", "O", "O", "O", "O", "O", "O", "O", "O", "O", "O", "O", "O", "O", "O", "O", "Sn", "Sn", "Sn", "Sn", "Sn", "Sn", "Sn", "Sn", "Sn", "Sn", "Sn", "Sn", "Sn", "Sr", "Sr", "Sr", "Sr", "Sr", "Sr", "Sr", "Sr", "Sr", "Sr", "Sr", "Sr", "Sr"], "cell": [[5.769, 0.0, 0.0], [0.0, 5.769, 0.0], [0.0, 0.0, 48.881576]], "positions": [[1.31954, 1.574769, 48.596919], [1.230315, 1.652811, 8.016955], [1.244536, 1.639134, 16.278518], [4.114815, 1.231689, 8.530917], [4.119813, 1.234096, 16.799061], [1.575517, 4.448806, 48.597289], [1.654185, 4.537311, 8.016955], [1.640135, 4.520455, 16.293496], [4.538685, 4.116189, 8.530917], [4.543445, 4.111677, 16.805442], [0.272353, -0.105694, 2.078289], [0.351385, 0.040505, 10.34242], [0.327673, 0.029233, 18.620002], [2.596953, 2.768773, 2.06197], [2.533115, 2.925005, 10.34242], [2.545016, 2.828107, 18.617443], [1.263409, 1.618189, 4.401557], [1.230315, 1.652811, 12.667885], [1.274545, 1.611304, 20.976303], [4.102544, 1.214048, 3.918242], [4.114815, 1.231689, 12.153923], [4.103351, 1.217038, 20.467524], [1.616329, 4.498515, 4.402148], [1.654185, 4.537311, 12.667885], [1.647462, 4.525465, 20.953386], [4.54504, 4.101132, 3.918403], [4.538685, 4.116189, 12.153923], [4.535477, 4.118692, 20.417788], [5.406405, 5.700933, 6.211434], [5.417615, 5.728495, 14.479388], [3.241032, 2.815447, 6.20446], [3.235885, 2.843995, 14.479388], [3.234011, 2.818018, 22.740436], [0.021273, 0.033911, 0.00766], [0.0, 0.0, 8.273936], [0.005454, 0.00815, 16.549044], [2.8845, 2.8845, 8.273936], [2.883191, 2.897561, 16.546454], [0.00571, 0.035057, 4.150721], [0.0, 0.0, 12.410904], [0.008828, 0.002424, 20.689881], [2.88007, 2.919093, 4.143575], [2.8845, 2.8845, 12.410904], [2.884312, 2.911447, 20.681393], [2.935348, 5.950912, 2.058381], [2.897288, 5.692525, 10.34242], [2.916713, 5.823366, 18.635904], [5.721478, 3.071317, 2.058963], [5.756212, 2.808025, 10.34242], [5.744202, 2.873109, 18.607009], [2.88042, 0.131434, 6.205625], [2.871712, 0.076475, 14.479388], [0.010099, 3.014012, 6.206163], [0.012788, 2.960975, 14.479388], [0.059863, 2.94454, 22.754075], [1.279321, 1.602699, 24.473002], [1.272354, 1.610125, 32.510196], [1.271701, 1.610301, 40.547698], [4.153788, 1.270141, 25.052441], [4.156854, 1.274375, 33.095106], [4.156484, 1.272441, 41.132768], [4.13609, 1.261955, 0.220559], [1.627849, 4.506905, 24.484152], [1.612146, 4.494625, 32.510196], [1.61335, 4.494807, 40.547606], [4.482692, 4.171051, 25.086243], [4.496646, 4.158875, 33.095106], [4.498252, 4.157041, 41.132424], [4.499639, 4.1362, 0.230695], [0.40169, 0.089072, 26.768319], [0.402859, 0.082588, 34.812517], [0.404721, 0.081743, 42.84699], [2.479841, 2.956241, 26.770665], [2.481641, 2.967088, 34.812517], [2.481615, 2.966918, 42.848442], [1.271315, 1.609264, 29.075127], [1.272354, 1.610125, 37.114837], [1.27499, 1.60683, 45.14826], [4.15631, 1.271612, 28.492031], [4.156854, 1.274375, 36.529927], [4.154061, 1.267982, 44.568757], [1.614364, 4.494813, 29.070616], [1.612146, 4.494625, 37.114837], [1.61456, 4.492141, 45.149536], [4.499107, 4.154763, 28.489931], [4.496646, 4.158875, 36.529927], [4.501047, 4.151857, 44.567595], [5.399226, 5.742063, 22.741533], [5.367071, 5.68447, 30.791794], [5.366141, 5.686412, 38.832248], [5.403801, 5.699874, 46.861345], [3.28661, 2.801695, 30.792105], [3.287359, 2.801912, 38.832248], [3.285359, 2.810138, 46.865561], [-0.008063, -0.016038, 24.756859], [0.0, 0.0, 32.802651], [0.000377, -0.000798, 40.83945], [2.89775, 2.885994, 24.761506], [2.8845, 2.8845, 32.802651], [2.884817, 2.883616, 40.840738], [2.876088, 2.907743, 0.007671], [-4.4e-05, -0.002282, 28.780432], [0.0, 0.0, 36.822382], [0.001604, -0.003136, 44.853164], [2.884616, 2.882103, 28.781353], [2.8845, 2.8845, 36.822382], [2.886217, 2.881675, 44.858588], [2.913162, 5.618204, 26.776725], [2.916227, 5.619229, 34.812517], [2.916549, 5.61637, 42.848698], [5.738086, 2.726093, 26.774625], [5.737273, 2.734729, 34.812517], [5.738638, 2.732688, 42.847934], [2.862282, 0.143673, 22.747358], [2.85281, 0.148885, 30.792454], [2.852773, 0.149771, 38.832248], [2.871012, 0.143007, 46.859161], [0.031384, 3.033333, 30.792318], [0.031727, 3.034271, 38.832248], [0.034379, 3.031242, 46.857587]]}}, "run_times": ["r²SCAN relaxation of a strained layer in the DFT code, 4 runs (20 atoms): 41 to 78 s each on 16 vCPUs (Intel Xeon).", "r²SCAN bands and permittivity of a strained layer in the DFT code, 2 runs (20 atoms): 104 to 150 s each on 16 vCPUs (Intel Xeon).", "r²SCAN, HSE06, dielectric-dependent hybrid and spin–orbit levels of a strained layer in the DFT code, 2 runs (20 atoms): 171 to 433 s each on 16 vCPUs (Intel Xeon).", "r²SCAN relaxation of the superlattice (120 atoms): 600 s on 16 vCPUs (Intel Xeon)."]}